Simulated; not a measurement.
{"formula": "Ce7Ni3", "space_group": "P6_3mc", "property": "Bader charges", "method": {"name": "r²SCAN, with Bader's analysis of the density", "program": "our DFT code", "known_error": "In our tests on over 100 crystals, our DFT code's and VASP's mean charges of an element differed by 0.01 e in the median, and by about 0.3 e at most, in perchlorates, where our DFT code's match a calculation with all the electrons."}, "notes": ["Sites are numbered by element in the order of the structure's list, and are given only where an element's atoms differ by 0.05 e or more.", "A Bader charge is not an oxidation state: in a salt it's usually smaller, and in an alloy it also counts how the atoms share the space.", "Our own script averages the atoms' charges, and gives any maximum of the density on a bond between two like atoms of a non-metal or metalloid to those atoms.", "Electrons between the atoms, as in an electride, count as an atom's unless the density has a maximum there.", "The remaining notes are on the crystal's structure and ground state.", "r²SCAN leaves the 4f electron of trivalent Ce at the Fermi level, which can make an insulator a metal. A partly filled 4f shell has several states in r²SCAN, and a calculation can end in one that is up to 0.1 eV per atom above the lowest.", "r²SCAN can give a metal moments that are too large, or that the real one lacks, and can choose the wrong order."], "caution": "The crystal's structure or ground state is in some doubt; see the notes after the results.", "structure": {"cell": {"a": 9.641, "c": 6.128}, "sites": [["Ce", "2b", "1/3", "2/3", 0], ["Ce", "6c", 0.1269, 0.8731, 0.2053], ["Ce", "6c", 0.4585, 0.5415, 0.4918], ["Ni", "6c", 0.1865, 0.8135, 0.7433]], "relaxed_in": "r²SCAN", "starting_structure": "a calculated one from the Materials Project"}, "values": {"mean_charges_e": {"Ce": 0.63, "Ni": -1.46}, "charges_of_unlike_sites_e": {"Ce1": 0.66, "Ce2": 0.73, "Ce3": 0.52}, "mean_basin_volumes_Å3": {"Ce": 25.9, "Ni": 21.8}}, "ground_state": {"method": "r²SCAN", "program": "our DFT code", "energy_above_hull_meV_per_atom": 96, "magnetic_order": "antiferromagnetic", "kind_of_order_is_decided_in_this_method": false}, "notes_on_the_results": {"notes": ["The remaining notes are on the crystal's structure and ground state.", "The magnetic order is undecided, since the lowest states are too close to rank with confidence."]}, "run_times": {"this_property": ["Our DFT code, r²SCAN single point with Bader charges (20 atoms, 200 k-points, spin-polarised): 15 min on 16 vCPUs (AMD EPYC)."]}}